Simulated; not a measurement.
{"formula": "Ba3LaPu2O9", "space_group": "C2/m", "property": "magnetic ground state among collinear orders", "method": {"name": "r²SCAN", "program": "dft", "known_error": "On compounds of Ce, Yb and the actinides in our tests, it told rightly whether a magnet has a net moment or is an antiferromagnet in 29 of 41, and gave moments to 30 of 43 that have no magnetic order."}, "notes": ["The moments are spins alone, and a site's is that within a sphere whose radius is about 0.4 of its atom's shortest bond.", "A label such as O1 counts that element's sites, in the structure's order.", "The values with spin–orbit coupling rest on a further run, with no atom moved and the spins started along c. All the others leave it out. A small change in an actinide's spin doesn't show that the coupling matters little.", "A partly filled 5f shell has several states in r²SCAN, and a calculation can end in one that is up to 0.1 eV per atom above the lowest, with another gap and another ranking of the magnetic orders. An order of the 5f electrons can distort a crystal far more here than it really does: in our tests it strained a cubic one by 3.5%.", "The moments on plutonium are the spins alone, without the orbital moment, which opposes the spin and is usually as large or larger. The real moments on plutonium, and their order, may be quite different, or they may vanish.", "r²SCAN puts the filled 5f levels of plutonium too high and the empty ones too low, so the real gap may be much wider than r²SCAN's, as it was by 1.5 to 2 eV in our tests of three dioxides."], "caution": "Some of these results are doubtful; see the notes after them.", "values": {"magnetic_order": "antiferromagnetic", "kind_of_order_is_decided_in_this_method": true, "net_moment_μB_per_formula_unit": 0.0, "site_moments_μB": {"Pu": [3.15, -3.15], "O1": [0.09, -0.09], "O4": [0.03, -0.03], "O3": [0.04, -0.04]}, "with_spin_orbit": {"sizes_of_spin_moments_μB": {"Pu": 2.95}}, "without_it_on_the_same_k_points": {"sizes_of_spin_moments_μB": {"Pu": 3.15}}, "list_of_orders_from_another_structure_or_filling": [{"order": "the ground state's order (spins opposed in none of the Pu–Pu pairs at 4.30 Å, all at 4.48 Å, all at 6.22 Å and none at 6.27 Å)", "energy_meV_per_magnetic_atom": -6.4}, {"order": "spins opposed in none of the Pu–Pu pairs at 4.30 Å, none at 4.48 Å, all at 6.22 Å and none at 6.27 Å", "energy_meV_per_magnetic_atom": -0.5}, {"order": "parallel spins", "energy_meV_per_magnetic_atom": 0}, {"order": "spins opposed in all of the Pu–Pu pairs at 4.30 Å, all at 4.48 Å, all at 6.22 Å and none at 6.27 Å", "energy_meV_per_magnetic_atom": 1.6}]}, "structure": {"cell": {"a": 10.791, "b": 6.27, "c": 7.73, "beta": 90.05}, "sites": [["Ba", "2a", 0, 0, 0], ["Ba", "4i", 0.3375, 0, 0.6765], ["La", "2c", 0, 0, 0.5], ["Pu", "4i", 0.3397, 0, 0.1652], ["O", "2b", 0, 0.5, 0], ["O", "4e", 0.25, 0.25, 0], ["O", "4i", 0.202, 0, 0.3658], ["O", "8j", 0.0559, 0.2618, 0.7021]], "relaxed_in": "r²SCAN", "starting_structure": "a calculated one from the Alexandria database"}, "ground_state": {"method": "r²SCAN", "program": "dft", "energy_above_hull_meV_per_atom": 57}, "notes_on_the_results": {"notes": ["By their coarse meshes of k-points, the list's energies can be several meV off.", "The runs in the list of orders had another structure, spin state or filling of the orbitals than the ground state, so their energies don't measure the coupling of its spins.", "The crystal's relaxation began in space group P-3m1 with 15 atoms in the primitive cell, and didn't keep that symmetry.", "Spins are parallel out to 4.30 Å, and opposed in all of the Pu–Pu pairs at 4.48 Å and in all at 6.22 Å. The pairs that O bridges at over 140° are Pu–O–Pu at 4.30 Å (180°), all parallel; and Pu–O–Pu at 4.48 Å (180°), all opposed.", "This is the lowest state found from 18 collinear starts. The list's distances and energies, per Pu, are from rougher runs with fewer k-points, on one structure close to the final one. With the two compared states relaxed and with the full k-points, this state lies 6.2 meV per Pu below parallel spins. The list leaves out further states, from +16.5 up.", "The starting structure's symmetry leaves electrons in a partly filled degenerate level, so strains that split it were tried too, and led to this state.", "Parallel spins gain 182 meV per Pu on leaving the crystal's symmetry, under which the electrons share a degenerate level's orbitals equally. That comes from filling some of those orbitals rather than others, together with the distortion, and mostly from the filling if the atoms hardly move. The comparison of the orders allows for it.", "Spin–orbit coupling, which the search of orders leaves out, splits an f shell's levels by itself, so the real crystal may gain nothing by distorting."]}}